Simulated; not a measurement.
{"formula": "Sr3MgGe2O8", "space_group": "C2/c", "property": "spin–orbit splittings at the band edges", "method": {"name": "r²SCAN with spin–orbit coupling", "program": "dft", "known_error": "In our tests on 11 semiconductors with no atom heavier than tellurium, r²SCAN's split-off energies were typically 5% under the measured ones (in Carrier and Wei, arXiv:cond-mat/0403409), while its gaps are usually too narrow, and its spin splittings have had only one test against measurement (Sakano et al., arXiv:1205.3005)."}, "notes": ["The bands, and so the gap, were made self-consistent with spin–orbit coupling, with no atom moved.", "The crystal has an inversion, which with time reversal keeps every level twofold, so no band's spins are split.", "The remaining notes are on the crystal's structure and ground state.", "The gap in r²SCAN is typically 20 to 30% too narrow, by our tests."], "values": {"r²SCAN_gap_without_the_coupling_eV": 4.62, "r²SCAN_gap_with_the_coupling_eV": 4.62, "valence_top_at": "Γ", "conduction_bottom_at": "Γ", "valence_spin_splitting_meV": 0, "valence_spin_splitting_coefficient_α_eV_Å": 0, "conduction_spin_splitting_meV": 0, "conduction_spin_splitting_coefficient_α_eV_Å": 0}, "structure": {"cell": {"a": 9.614, "b": 5.608, "c": 14.072, "beta": 90.97}, "sites": [["Sr", "4e", 0, 0.0624, 0.25], ["Sr", "8f", 0.1732, 0.4804, 0.5846], ["Mg", "4a", 0, 0, 0], ["Ge", "8f", 0.1592, 0.4819, 0.8616], ["O", "8f", 0.0609, 0.2234, 0.8812], ["O", "8f", 0.0748, 0.2878, 0.4259], ["O", "8f", 0.1784, 0.4051, 0.2484], ["O", "8f", 0.1826, 0.0507, 0.075]], "relaxed_in": "r²SCAN", "starting_structure": "a guess, made by putting other elements into another crystal's structure, and relaxing or resizing it with learned potentials"}, "ground_state": {"method": "r²SCAN", "program": "dft", "energy_above_hull_meV_per_atom": 1, "magnetic_order": "none"}, "notes_on_the_results": {"notes": ["Without the coupling, neither edge is a threefold level that lies clear of the other bands, so no split-off energy is given."]}, "run_times": {"this_property": ["r²SCAN+SOC single point with band energies (28 atoms, 32 k-points, with a search for the band edges over many further k-points): 27 s on 16 vCPUs (AMD EPYC)."]}}